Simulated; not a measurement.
{"material": "amorphous Ge₃₈B₃₄Si₂₈ oxide", "family": "silicate glasses and oxynitrides", "design": {"base": "Si", "second": "Ge", "second_percent": 38, "third": "B", "third_percent": 34, "fourth": null, "fourth_percent": 0, "nitrogen": 0}, "nominal_atomic_percent": {"B": 12.01, "Ge": 13.43, "O": 64.66, "Si": 9.89}, "method": "One cell of this glass, which learned potentials quenched from the melt and DFT then relaxed. One cell's values scatter about the glass's. Springs kept the hot anions from pairing. So fast a quench leaves more disorder than a real glass has, and the composition may really crystallise or unmix. VASP then calculated the cells in r²SCAN+rVV10 at one k-point, without spin. A cell counts as relaxed if no force is over 0.15 eV/Å. A learned potential proposes how the ions follow a strain or a field, and directions in which it slides are pinned. That can leave one cell's modulus a fifth too high. The moduli are Voigt's averages, an upper bound. Neighbours are counted within 1.32 times the cation's usual distance to its three nearest anions, and their means are over the cations. The mean bond length averages each kind of bond's median. The formation energy is from the elements' crystals and molecules, whose runs had their own cutoff and k-meshes, with no correction. The electrons' responses are plain r²SCAN's. The spectrum is of independent electrons on a finer mesh, with the empty bands raised by HSE06's shift. Tauc's line is fitted where α is 30,000 to 100,000 per cm, and no gap is given where it ends well below the cells' lowest transitions. The index is at 633 nm, from ε∞ in a finite field, with that spectrum's dispersion.", "check_against_measurements": {"summary": "Against measurements on dense films and bulk glasses of oxides and oxynitrides, this method's mean error, and its root-mean-square error in a change, were: density 1% low and 5% (45 cases); Young's modulus 18% low and 21% (29 cases); index 1% high and 3% (34 cases); dielectric constant κ 3% low and 37% (76 cases); Tauc gap 13% low and 23% (31 cases, and 1 with no value). Over amorphous materials of all sorts, they were 1% high and 2% for 50 bond lengths, and 1% high and 13% for 53 coordination numbers. No formation energy or thermal conductivity was compared.", "properties": {"density": {"bar": "met", "least_change_taken_as_resolved": "12%"}, "Young's modulus": {"bar": "missed, with an error in a change of 21% (23% among films), against a bar of 11% and 64% for predicting no change", "least_change_taken_as_resolved": "26%"}, "refractive index": {"bar": "missed, with an error in a change of 4.1% among films, against a bar of 3.5% and 19% for predicting no change", "least_change_taken_as_resolved": "7%"}, "dielectric constant κ": {"bar": "missed, with an error in a change of 37% (45% among films), against a bar of 15% and 90% for predicting no change", "least_change_taken_as_resolved": "57%"}, "Tauc gap": {"bar": "missed, with an error in a change of 23%, against a bar of 9% and 39% for predicting no change", "least_change_taken_as_resolved": "26%"}, "mean bond length": {"bar": "missed, with an error in a change of 2.7% among films, against a bar of 2% and 22% for predicting no change", "least_change_taken_as_resolved": "4%"}, "mean coordination number": {"bar": "missed, with an error in a change of 13% (15% among films), against a bar of 10% and 69% for predicting no change", "least_change_taken_as_resolved": "17%"}}}, "atoms_in_the_cell": {"B": 12, "Ge": 13, "O": 64, "Si": 10}, "density_g_per_cm3": 2.506, "youngs_modulus_gpa": 27.082, "mean_coordination": 3.657, "mean_bond_length_angstrom": 1.602, "formation_energy_ev_per_atom": -2.31, "static_dielectric_constant": 3.759, "refractive_index": 1.479, "tauc_gap_ev": 6.468, "bulk_modulus_gpa": 18.696, "shear_modulus_gpa": 10.759, "electronic_dielectric_constant": 2.158, "hse06_gap_between_levels_at_gamma_ev": 5.969, "failures": [], "structure_from_the_learned_potential": {"cubic_cell_side_angstrom": 11.664, "positions_angstrom": {"B": [[1.853, 3.768, 7.989], [7.323, 1.545, 8.633], [4.919, 3.329, 2.658], [9.862, 0.147, 2.645], [3.17, 5.031, 2.608], [5.761, 2.12, 7.981], [9.01, 1.946, 1.181], [7.729, 6.08, 5.123], [1.689, 9.873, 5.777], [1.32, 5.684, 10.532], [6.969, 4.951, 3.021], [2.09, 0.215, 4.705]], "Ge": [[3.449, 9.214, 11.248], [9.432, 4.631, 1.673], [9.702, 3.234, 10.737], [4.898, 9.361, 2.498], [4.594, 0.834, 6.073], [10.389, 5.704, 5.962], [3.838, 5.575, 0.035], [0.364, 4.869, 3.54], [10.576, 3.128, 7.716], [7.544, 10.513, 3.043], [1.507, 10.72, 10.755], [4.887, 7.067, 9.379], [7.096, 10.586, 6.239]], "O": [[6.825, 5.498, 4.272], [1.581, 7.071, 7.539], [3.258, 10.965, 11.004], [0.475, 11.612, 0.177], [10.637, 6.575, 7.446], [2.451, 6.381, 10.91], [3.383, 6.612, 5.652], [10.43, 1.472, 7.252], [7.277, 6.63, 6.275], [6.401, 7.336, 8.598], [6.075, 1.633, 9.259], [9.34, 0.659, 1.481], [1.994, 1.88, 11.035], [9.076, 6.091, 4.866], [2.81, 9.124, 5.888], [0.618, 2.17, 1.61], [0.37, 6.187, 9.703], [2.223, 4.592, 6.96], [0.169, 5.833, 4.986], [4.441, 11.048, 2.819], [3.898, 5.835, 1.741], [4.607, 2.11, 7.277], [1.497, 10.66, 4.657], [1.209, 4.37, 10.919], [11.515, 8.6, 8.834], [1.88, 5.368, 2.856], [6.634, 9.313, 2.13], [6.885, 10.062, 4.6], [0.163, 3.184, 3.955], [4.359, 8.348, 3.818], [6.124, 3.966, 2.591], [2.757, 3.485, 8.982], [9.507, 3.557, 9.05], [1.786, 1.173, 3.792], [9.276, 10.647, 3.119], [10.823, 5.378, 2.385], [5.228, 8.296, 6.353], [4.165, 8.679, 1.074], [4.826, 2.031, 2.219], [7.969, 5.398, 2.198], [8.508, 2.261, 11.601], [3.756, 3.912, 3.106], [3.94, 6.145, 8.239], [3.735, 3.848, 11.412], [7.53, 9.168, 7.148], [11.085, 2.188, 10.878], [5.222, 6.189, 10.854], [9.709, 4.755, 11.606], [9.324, 2.919, 2.107], [8.397, 0.769, 8.862], [4.226, 8.616, 9.808], [7.054, 2.275, 7.452], [8.464, 11.647, 6.327], [6.874, 0.409, 2.597], [2.934, 0.459, 5.776], [5.572, 11.238, 6.824], [10.027, 4.05, 6.363], [0.961, 10.993, 9.123], [0.591, 3.285, 8.126], [1.668, 9.01, 11.199], [10.896, 0.697, 3.333], [5.367, 1.231, 4.579], [10.222, 10.68, 8.067], [0.725, 9.908, 6.728]], "Si": [[0.585, 1.563, 0.119], [3.96, 8.117, 5.369], [2.802, 6.107, 7.085], [0.202, 7.104, 8.379], [6.603, 7.84, 7.082], [2.446, 3.343, 10.566], [9.384, 0.307, 7.625], [5.343, 0.741, 3.028], [0.038, 10.058, 8.175], [0.425, 1.791, 3.171]]}}, "structure_relaxed_by_dft": {"cubic_cell_side_angstrom": 11.638, "positions_angstrom": {"B": [[1.87, 3.722, 7.998], [7.314, 1.589, 8.607], [4.897, 3.31, 2.634], [9.841, 0.166, 2.664], [3.179, 5.034, 2.625], [5.763, 2.185, 7.936], [8.981, 1.963, 1.194], [7.721, 6.035, 5.1], [1.694, 9.851, 5.77], [1.339, 5.679, 10.546], [6.94, 4.934, 2.992], [2.078, 0.231, 4.692]], "Ge": [[3.418, 9.177, 11.192], [9.407, 4.649, 1.672], [9.689, 3.235, 10.714], [4.885, 9.309, 2.468], [4.57, 0.862, 6.046], [10.382, 5.676, 5.959], [3.863, 5.569, 0.066], [0.379, 4.888, 3.542], [10.581, 3.093, 7.703], [7.517, 10.483, 3.013], [1.469, 10.702, 10.763], [4.875, 7.036, 9.34], [7.051, 10.568, 6.204]], "O": [[6.805, 5.461, 4.255], [1.566, 7.015, 7.515], [3.233, 10.937, 10.957], [0.474, 11.594, 0.246], [10.598, 6.528, 7.464], [2.47, 6.382, 10.929], [3.366, 6.561, 5.621], [10.417, 1.439, 7.232], [7.295, 6.623, 6.244], [6.393, 7.297, 8.563], [6.061, 1.71, 9.231], [9.331, 0.679, 1.493], [2.002, 1.865, 11.044], [9.07, 6.003, 4.845], [2.805, 9.083, 5.859], [0.591, 2.22, 1.617], [0.392, 6.172, 9.709], [2.223, 4.533, 6.95], [0.195, 5.845, 4.997], [4.414, 10.998, 2.783], [3.933, 5.836, 1.77], [4.614, 2.168, 7.219], [1.496, 10.645, 4.65], [1.24, 4.36, 10.93], [11.498, 8.572, 8.817], [1.891, 5.396, 2.854], [6.625, 9.261, 2.099], [6.823, 10.051, 4.564], [0.177, 3.205, 3.975], [4.343, 8.294, 3.787], [6.102, 3.945, 2.556], [2.78, 3.462, 8.996], [9.491, 3.534, 9.02], [1.795, 1.185, 3.766], [9.247, 10.642, 3.137], [10.803, 5.385, 2.393], [5.212, 8.255, 6.322], [4.153, 8.633, 1.036], [4.784, 2.015, 2.184], [7.925, 5.415, 2.158], [8.481, 2.277, 11.58], [3.743, 3.899, 3.117], [3.926, 6.097, 8.215], [3.758, 3.836, 11.433], [7.5, 9.156, 7.117], [11.065, 2.174, 10.847], [5.231, 6.179, 10.828], [9.724, 4.759, 11.58], [9.279, 2.941, 2.124], [8.359, 0.768, 8.824], [4.182, 8.583, 9.741], [7.068, 2.339, 7.424], [8.416, 0.003, 6.29], [6.845, 0.403, 2.557], [2.906, 0.486, 5.781], [5.542, 11.24, 6.806], [10.059, 4.006, 6.335], [0.884, 10.997, 9.146], [0.612, 3.227, 8.159], [1.632, 8.981, 11.184], [10.873, 0.722, 3.353], [5.337, 1.224, 4.538], [10.164, 10.622, 8.014], [0.752, 9.9, 6.742]], "Si": [[0.582, 1.572, 0.142], [3.943, 8.067, 5.339], [2.789, 6.055, 7.057], [0.202, 7.072, 8.376], [6.593, 7.814, 7.05], [2.473, 3.325, 10.581], [9.346, 0.292, 7.587], [5.309, 0.725, 2.984], [0.019, 10.036, 8.164], [0.425, 1.817, 3.177]]}}, "run_times": ["melt and quench on the learned potential PET-MAD-S 1.6 (with VASP's single points, to correct its pressure), 6 runs (99 to 102 atoms): 11,019 to 28,768 s each on 4 vCPUs (AMD EPYC).", "r²SCAN+rVV10 relaxation in VASP, 6 runs (99 to 102 atoms): 891 to 4,475 s each on 16 vCPUs (AMD EPYC, Intel Xeon).", "r²SCAN response to a field in VASP, 4 runs (99 to 102 atoms): 1,111 to 1,359 s each on 16 vCPUs (Intel Xeon).", "r²SCAN+rVV10 force constants in VASP, 4 runs (99 to 102 atoms): 891 to 2,190 s each on 16 vCPUs (AMD EPYC, Intel Xeon).", "r²SCAN+rVV10 elastic constants in VASP, 5 runs (99 to 102 atoms): 2,115 to 3,224 s each on 16 vCPUs (AMD EPYC, Intel Xeon).", "HSE06 levels in VASP, 4 runs (99 to 102 atoms): 195 to 392 s each on 16 vCPUs (AMD EPYC, Intel Xeon).", "r²SCAN optical spectrum in VASP, 4 runs (99 to 102 atoms): 625 to 756 s each on 16 vCPUs (AMD EPYC, Intel Xeon).", "r²SCAN response to a field in VASP (again, by damped steps, as the Born charges had missed their sum rule), 2 runs (99 to 102 atoms): 2,689 to 4,502 s each on 16 vCPUs (AMD EPYC).", "r²SCAN+rVV10 elastic constants in VASP, with no result: 2,264 s on 16 vCPUs (AMD EPYC)."]}